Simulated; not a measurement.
{"formula": "Al4B6O15", "space_group": "R3", "property": "Seebeck coefficient against doping and temperature", "of": {"carriers": "holes"}, "method": {"name": "Boltzmann equation at a constant relaxation time, on HSE06's bands with spin–orbit coupling, as our own script fitted them to its levels and r²SCAN's", "program": "The DFT code and BoltzTraP2 26.3.1"}, "notes": ["BoltzTraP2 interpolated the bands from 92 k-points that symmetry leaves distinct, and misses further points near the edges by about 1 meV.", "Each mass is that of one parabolic band with as many holes and the same conductivity or Seebeck coefficient.", "The values without an axis are for grains of all orientations side by side.", "While one sign of carrier conducts, the coefficient depends on how the relaxation time changes with energy, and not on its length. The second set of values has scattering in proportion to the density of states, which in doped crystals missed measurements by more, nearly always falling short, and sometimes had the wrong sign.", "The highest power factor is sought among the dopings of 10¹⁷ to 10²¹ per cm³ that give the coefficient the carriers' own sign, and leave the Fermi level within 0.5 eV of the gap.", "Doping only moves the Fermi level in the static crystal's bands, which is crude at 10²¹ per cm³. Phonon drag and polarons are left out, and whether the crystal can be so doped or so heated isn't calculated.", "The remaining notes are on the crystal's structure and ground state.", "The gap in r²SCAN is typically 20 to 30% too narrow, by our tests."], "caution": "Some of these results are doubtful; see the notes after them.", "structure": {"cell": {"a": 11.44, "c": 6.48}, "sites": [["Al", "3a", 0, 0, 0], ["Al", "9b", 0.0243, 0.7675, 0.0578], ["B", "9b", 0.185, 0.0422, 0.3136], ["B", "9b", 0.1968, 0.1356, 0.6579], ["O", "9b", 0.0578, 0.155, 0.1805], ["O", "9b", 0.0702, 0.6844, 0.2594], ["O", "9b", 0.1549, 0.1176, 0.8594], ["O", "9b", 0.1622, 0.0274, 0.5254], ["O", "9b", 0.1748, 0.7979, 0.8999]], "relaxed_in": "r²SCAN", "starting_structure": "a calculated one from the Materials Project"}, "values": {"net_doping_per_cm3": [1e+18, 1e+19, 1e+20, 1e+21], "seebeck_coefficient_microvolt_per_K": {"300 K": [728, 530, 332, 137], "600 K": [774, 576, 377, 175], "900 K": [791, 592, 394, 190]}, "seebeck_coefficient_with_scattering_by_density_of_states_microvolt_per_K": {"300 K": [713, 515, 320, 141], "600 K": [780, 582, 383, 185], "900 K": [797, 598, 400, 197]}, "seebeck_coefficient_by_axis_microvolt_per_K": {"a": {"300 K": [706, 508, 310, 111], "600 K": [743, 544, 345, 140], "900 K": [763, 565, 366, 163]}, "c": {"300 K": [740, 542, 344, 148], "600 K": [786, 588, 389, 186], "900 K": [800, 601, 402, 198]}}, "conductivity_over_relaxation_time_1e18_per_ohm_m_s": {"300 K": [0.0059, 0.059, 0.59, 5.7], "600 K": [0.0053, 0.053, 0.53, 5.1], "900 K": [0.0046, 0.046, 0.46, 4.4]}, "conductivity_over_relaxation_time_by_axis_1e18_per_ohm_m_s": {"a": {"300 K": [0.0031, 0.031, 0.3, 2.6], "600 K": [0.0022, 0.022, 0.22, 1.9], "900 K": [0.0017, 0.017, 0.17, 1.5]}, "c": {"300 K": [0.012, 0.12, 1.2, 12], "600 K": [0.012, 0.12, 1.2, 12], "900 K": [0.011, 0.11, 1.1, 10]}}, "fermi_level_below_the_valence_band_top_eV": {"300 K": [-0.16, -0.1, -0.04, 0.04], "600 K": [-0.37, -0.25, -0.13, 0.01], "900 K": [-0.58, -0.4, -0.22, -0.03]}, "conductivity_mass_in_electron_masses": {"300 K": [4.8, 4.8, 4.8, 5.0], "600 K": [5.3, 5.3, 5.3, 5.5], "900 K": [6.1, 6.1, 6.1, 6.4]}, "seebeck_mass_in_electron_masses": {"300 K": [6.2, 6.2, 6.1, 5.3], "600 K": [4.4, 4.4, 4.3, 3.8], "900 K": [3.3, 3.3, 3.3, 2.9]}, "highest_power_factor_over_relaxation_time_1e10_W_per_m_K2_s": {"300 K": 11, "600 K": 16, "900 K": 16}, "doping_at_that_power_factor_per_cm3": {"300 K": 7e+20, "600 K": 9e+20, "900 K": 1e+21}, "seebeck_coefficient_at_that_power_factor_microvolt_per_K": {"300 K": 172, "600 K": 188, "900 K": 194}, "gap_of_these_bands_eV": 7.76}, "ground_state": {"method": "r²SCAN", "program": "dft", "energy_above_hull_meV_per_atom": 0, "magnetic_order": "none"}, "notes_on_the_results": {"notes": ["The bands are r²SCAN's, corrected by a fit to HSE06's own levels at 36 k-points. Near the edges the fit misses a point that is left out of it by about 2 meV, on average.", "The bands have a gap of 7.76 eV, against a gap of 6.60 eV in r²SCAN with spin–orbit coupling.", "Within 0.3 eV of their top, the valence bands have maxima at a point near the zone-boundary point k = (1, 0, 0) (2 valleys). Here k is in the reciprocal axes of the conventional cell. Valleys with a barrier of under 15 meV between them count as one."], "on_the_method": {"known_error": "In our only tests with gaps over 1 eV in r²SCAN, on three oxides and TiCoSb, whose gaps reach 2.2 eV, it fell short of all 14 measured coefficients, typically by a third."}}, "run_times": {"this_property": ["r²SCAN+SOC single point with band energies, 6 runs (25 atoms, 54 k-points): from 16 s (bands at 16 k-points) to 53 s (bands at 32 k-points) on 16 vCPUs, summing to 2.9 min.", "Gaussian-process model of a hybrid's correction to the bands, 3 runs: 1 to 2 s each on 4 vCPUs (AMD EPYC), summing to 4 s.", "HSE06+SOC single point with band energies, 2 runs (25 atoms, 3×3×3 k-mesh, light settings): 4.9 min (bands at 12 k-points) and 6.3 min (bands at 18 k-points) on 16 vCPUs (AMD EPYC).", "BoltzTraP2, band interpolation and Boltzmann transport (25 atoms, 26 bands, 92 irreducible k-points): 11 s on 4 vCPUs (AMD EPYC).", "BoltzTraP2, band interpolation and search for valleys (25 atoms, 26 bands, 92 irreducible k-points): 3 s on 4 vCPUs (AMD EPYC).", "Together these used 3.8 vCPU-hours."]}}